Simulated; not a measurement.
{"step": "CH3OH* → CH3O* + H*", "covered_by": "I*, 7 in the cell, or 6.3 a nm²", "face": "Mo(321)", "about": "Part of a network of reactions for the thermal atomic layer deposition of Mo on itself. The slab was cut from the crystal at rev-vdW-DF2's lattice (a = 3.149 Å), and is 8.2 Å thick, with its lowest 45% of atoms held. It has narrow (110) terraces, between close-packed steps. In rev-vdW-DF2's tests of this slab with Cl, CO and an adatom, a finer k-mesh than the energies' moved an energy of adsorption by up to 0.02 eV (0.9%), a wider cell (where the site was the same) by 0.010 eV (0.5%), and more held layers by 0.007 eV (0.4%), where the percentages are of those energies' mean size.", "method": "Plane-wave PAW DFT in our DFT code. rev-vdW-DF2 made the structures and vibrations, from starts that learned potentials proposed, and r²SCAN+rVV10, optB88-vdW and RPBE are single points on those structures. optB88-vdW is close kin to rev-vdW-DF2, so their agreement shows little. RPBE has no dispersion, so it binds large fragments too weakly, to the slab and to each other. A star marks what is adsorbed. Energies are electronic, with no zero-point energy unless they say so. PET-MAD ran with D3 dispersion. The slab is Mo66, with its lowest 30 atoms held, in a cell of 1.11 nm² by 25 Å, with a dipole correction. Its k-mesh is 2×2 shifted for structures and 3×3 for energies, which are extrapolated from a Gaussian smearing of 0.2 eV. Each energy had a search for lower electronic states. rev-vdW-DF2's also tested for a magnet, and the other methods have spin only where it found one. In a bond or a structure the slab's atoms are marked (s) and the layer's (l), and z is from the slab's highest atom under the layer alone. Atoms count as bonded within 1.22 times the sum of their covalent radii plus 0.1 Å, and hollows of different stacking aren't told apart. Wavenumbers are with the slab held still, so by the reduced mass the stretch of a bond to one of its atoms is too low, by up to about half where that atom is much the lighter. The layer is held still too, so the stretch of a heavy atom's bond to one of its light atoms can be several times too low. The layer's copies are spectators, and whatever the equation names is added to them. Every structure has that same count, which stay whole on the slab but are arranged anew, and its energy is taken against the layer alone, as its own search arranged it, which needn't be the lowest way. What is added can squeeze the spectators into the rest of a small cell, which can cost more than on a wide face at this coverage. Only a metal atom that is added, bare or in a complex, may bond to spectators, and not if one of its ligands is their like. Any other bond to one counts as another species, and so as another step. Whether such a layer would form, or last at a process's temperature, isn't tested here. Each reactant and product is at its lowest found, in a cell of its own with the whole layer.", "the_layer_alone_in_rev-vdW-DF2": {"copies_by_their_bonds": {"I to 3 Mo": 3, "I to 2 Mo": 3, "I to 5 Mo": 1}}, "search": "The learned potential PET-MAD began 18 scans and 40 guesses with the bonds half made, tried tops in 64 further arrangements of the spectators, and refined the lowest. DFT tried 3 of its lowest paths, and a lower one may exist. Moves between sites, of the spectators too, are taken to be faster than the step.", "known_errors": ["Against 15 barriers of small molecules on Ru, Rh, Ir and NiAl, derived from measurements (three are those of functionals that match molecular beams, one of them RPBE), the mean absolute error was 0.41 eV (46% of the mean size) in rev-vdW-DF2, 0.50 (55%) in r²SCAN+rVV10, 0.35 (39%) in optB88-vdW and 0.16 (18%) in RPBE. On average rev-vdW-DF2 put the 7 from the gas 0.56 eV (77%) too low, the 5 splittings on the surface 0.29 eV (31%) too low and the 3 recombinations 0.28 eV (22%) too high. In rev-vdW-DF2, 29 differences between them of over 0.2 eV (0.87 on average) were 58% off, and 86% had the right sign. So rev-vdW-DF2 missed our pass mark (0.2 eV and 25%, with differences under 50% off and 85% right in sign). RPBE met it. Trends between faces are barely tested. No measured case had a halogen, a precursor or a large ligand, or was on Mo or a silicide.", "That check is of clean faces. Among spectators only two values were checked, water's binding among O on Ru and CO's barrier to burning among O on Rh (with 0.44 of a layer, against the measured 0.5), and the mean absolute error was 0.18 eV (20% of the mean size) in rev-vdW-DF2, 0.33 (37%) in r²SCAN+rVV10, 0.18 (21%) in optB88-vdW and 0.27 (30%) in RPBE. These are too few for a pass.", "A lower arrangement may exist. A fragment that is no step's reactant has seldom had such a start.", "Of 161 random states and tops on covered faces, a search twice as long from another seed found one lower by over 0.1 eV for 29 (18%), by 1.12 eV at most, and only a higher one for 25. It found one for 1 of the 2 that had none.", "In 14 random cases with no spin in the narrower cells, VASP's r²SCAN+rVV10 gave the saddles' heights over their two ends within 0.008 eV of this program's on average (1.0% of their mean size), and 0.04 eV at worst."], "outcome": "The top is a saddle that was converged on DFT's forces, with a negative curvature along its mode. DFT relaxations from its two sides gave the structures before and after it. Those could stop at 0.05 eV/Å, so either may be a shelf and no true minimum.", "top_above_the_reactants_eV": {"covered": {"rev-vdW-DF2": 0.39, "r²SCAN+rVV10": 0.44, "optB88-vdW": 0.53, "RPBE": 0.82, "range": "0.43 eV, 79% of their mean size (0.14 eV without RPBE)"}, "clean": {"rev-vdW-DF2": 0.3, "r²SCAN+rVV10": 0.37, "optB88-vdW": 0.32, "RPBE": 0.43}}, "top_above_the_free_molecule_eV": {"covered": {"rev-vdW-DF2": -0.31, "r²SCAN+rVV10": -0.42, "optB88-vdW": -0.25, "RPBE": 0.82, "range": "1.24 eV, 276% of their mean size (0.17 eV without RPBE)", "signs": "differ, but only by RPBE's"}, "clean": {"rev-vdW-DF2": -0.74, "r²SCAN+rVV10": -0.83, "optB88-vdW": -0.73, "RPBE": -0.03}}, "top_above_the_products_eV": {"covered": {"rev-vdW-DF2": 1.64, "r²SCAN+rVV10": 1.84, "optB88-vdW": 1.73, "RPBE": 1.81, "range": "0.20 eV, 11% of their mean size (0.20 eV without RPBE)"}, "clean": {"rev-vdW-DF2": 2.03, "r²SCAN+rVV10": 2.23, "optB88-vdW": 2.09, "RPBE": 2.12}}, "reaction_energy_eV": {"covered": {"rev-vdW-DF2": -1.24, "r²SCAN+rVV10": -1.39, "optB88-vdW": -1.2, "RPBE": -0.99, "range": "0.40 eV, 33% of their mean size (0.19 eV without RPBE)", "signs": "agree"}, "clean": {"rev-vdW-DF2": -1.73, "r²SCAN+rVV10": -1.87, "optB88-vdW": -1.78, "RPBE": -1.7}}, "rise_of_the_top_from_the_clean_face_eV": {"rev-vdW-DF2": 0.43, "r²SCAN+rVV10": 0.41, "optB88-vdW": 0.48, "RPBE": 0.85, "range": "0.44 eV, 81% of their mean size (0.07 eV without RPBE)", "signs": "agree"}, "rates": {"about": "By transition-state theory, at kT/h over the highest in free energy of the top and the two sides, with no tunnelling, diffusion or count of equivalent paths. Where two fragments meet, a constant is per site, and is to be multiplied by both coverages. The adsorbate's atoms vibrate harmonically on a rigid slab, with imaginary modes and those under 50 cm⁻¹ raised to that, which understates the entropy of what is loosely bound. They leave out the layer's own vibrations and the entropy of its arrangements.", "°C": [200, 300, 400], "forward": {"rev-vdW-DF2_zero_point_change_to_the_top_eV": -0.19, "rev-vdW-DF2_prefactor_over_the_top_at_300_°C_per_s": "9.5e+11", "log10_rate_constant_per_s": {"rev-vdW-DF2": [9.8, 10.2, 10.5], "r²SCAN+rVV10": [9.2, 9.7, 10.1], "optB88-vdW": [8.3, 9.0, 9.5], "RPBE": [5.2, 6.4, 7.3], "range": [4.6, 3.8, 3.2], "range_without_RPBE": [1.5, 1.2, 1.0]}}, "backward": {"rev-vdW-DF2_zero_point_change_to_the_top_eV": -0.09, "rev-vdW-DF2_prefactor_over_the_top_at_300_°C_per_s": "7.1e+12", "log10_rate_constant_per_s": {"rev-vdW-DF2": [-3.7, -0.7, 1.4], "r²SCAN+rVV10": [-5.8, -2.5, -0.1], "optB88-vdW": [-4.6, -1.5, 0.7], "RPBE": [-5.5, -2.2, 0.1], "range": [2.1, 1.8, 1.5], "range_without_RPBE": [2.1, 1.8, 1.5]}}, "from_the_gas": {"about": "Of an ideal gas that is trapped at every collision, and then either leaves or takes this step, on 15 sites a nm². It assumes a free way to where the path begins, which may be a ready hole in the layer, so the real chance may be orders of magnitude lower.", "collisions_per_site_and_s_at_10_Pa": [14000.0, 13000.0, 12000.0], "log10_chance_per_collision_if_the_way_in_is_free": {"rev-vdW-DF2": [-0.3, -0.7, -1.1], "r²SCAN+rVV10": [0.0, -0.2, -0.4], "optB88-vdW": [-0.6, -1.1, -1.5], "RPBE": [-11.9, -10.5, -9.5], "range": [11.9, 10.3, 9.1], "range_without_RPBE": [0.6, 0.9, 1.1]}}}, "in_rev-vdW-DF2": {"apart": {"CH3OH*": "O to 1 Mo", "CH3O*": "O to 2 Mo", "H*": "H to 2 Mo"}, "along_the_path": {"before": {"eV_against_the_top_on_the_structures_mesh": -0.32, "parting_O5–H6_Å": 1.0, "bonded": "O to 2 Mo"}, "top": {"eV_against_the_top_on_the_structures_mesh": 0.0, "parting_O5–H6_Å": 1.3, "bonded": "O to 2 Mo; H to 1 Mo"}, "after": {"eV_against_the_top_on_the_structures_mesh": -1.47, "parting_O5–H6_Å": 2.88, "bonded": "O to 2 Mo; H to 3 Mo"}}, "at_the_top": {"bonds_to_the_slab_Å": {"O5–Mo(s)": [2.22, 2.27], "H6–Mo(s)": [2.17]}, "own_bonds_Å": {"C1–H2": 1.1, "C1–H3": 1.1, "C1–H4": 1.1, "C1–O5": 1.45}, "bader_charge_e": -0.41, "bader_charges_e": {"C1": 0.42, "H2": 0.03, "H3": 0.02, "H4": 0.03, "O5": -1.08, "H6": 0.17}, "work_function_eV": {"the_layer_alone": 4.52, "with_it": 4.2}, "wavenumbers_cm-1": "1435i 149 175 222 261 304 322 599 917 1028 1120 1145 1396 1417 1422 2945 3028 3041", "to_the_nearest_spectators_Å": ["H3–I(l) 3.03", "H3–I(l) 3.04", "H4–I(l) 3.28"], "structure_Å": "C1 0.00 0.00 2.65; H2 -0.25 1.02 2.95; H3 1.05 -0.22 2.87; H4 -0.65 -0.72 3.16; O5 -0.20 -0.12 1.21; H6 0.35 0.77 0.45; Mo(s) -2.12 -0.19 0.00; Mo(s) -0.06 -1.93 -0.07; Mo(s) -0.06 0.60 -1.68; I(l) 3.08 -1.60 1.10; I(l) 3.06 1.94 2.13; I(l) -0.12 -3.76 2.05"}}, "doubts": ["The barrier to getting through the layer from the gas has no estimate here, and may be what limits this step."], "run_times": ["a search for a fragment's layers with the learned potential PET-MAD (78 atoms): 1,413 s on 16 vCPUs (AMD EPYC).", "anneals by molecular dynamics, and relaxations with a learned potential, and not DFT (73 atoms): 92 s on one shared H100.", "relaxations with a learned potential, and not DFT (73 atoms): 1 s on one shared H100.", "rev-vdW-DF2 relaxation of a slab in our DFT code, 5 runs (73 atoms): 122 to 269 s each on 16 vCPUs (AMD EPYC, Intel Xeon).", "rev-vdW-DF2 single point on a slab in our DFT code, with a search for lower electronic states, 3 runs (73 to 79 atoms): 36 to 488 s each on 16 vCPUs (AMD EPYC, Intel Xeon).", "a search for a fragment's poses with the learned potential PET-MAD (72 atoms): 202 s on 16 vCPUs (Intel Xeon).", "a search for a step's saddles with the learned potential PET-MAD, 2 runs (72 to 79 atoms): 602 to 1,815 s each on 16 vCPUs (Intel Xeon).", "a search for a fragment's poses among spectators with the learned potential PET-MAD (79 atoms): 276 s on 16 vCPUs (Intel Xeon).", "rev-vdW-DF2 search for a saddle and its ends in our DFT code, with the learned potential PET-MAD choosing the steps (79 atoms): 929 s on 16 vCPUs (AMD EPYC).", "r²SCAN+rVV10 single point on a slab in our DFT code, with a search for lower electronic states, 2 runs (73 to 79 atoms): 234 to 485 s each on 16 vCPUs (AMD EPYC, Intel Xeon).", "optB88-vdW single point on a slab in our DFT code, with a search for lower electronic states, 2 runs (73 to 79 atoms): 87 to 92 s each on 16 vCPUs (AMD EPYC, Intel Xeon).", "RPBE single point on a slab in our DFT code, with a search for lower electronic states, 2 runs (73 to 79 atoms): 60 to 65 s each on 16 vCPUs (AMD EPYC).", "rev-vdW-DF2 force constants of an adsorbate by finite differences in our DFT code (79 atoms): 1,093 s on 16 vCPUs (Intel Xeon)."]}